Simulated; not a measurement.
{"formula": "Bi3SbSe3", "space_group": "P2_1/m", "property": "surface energy and band edges", "of": {"face": "(0 0 1)", "termination": "SbSe, with 2 Bi at 0.31 Å beneath it as cut"}, "method": {"name": "r²SCAN+rVV10 on a slab, with HSE06 for the band edges that are marked so", "program": "dft", "known_error": "In our tests on ten faces, ionisation energies were on average 0.4 eV off in HSE06 and 0.8 in r²SCAN, and up to 1.1 and 1.7 too low (MgO), and seven faces' affinities 0.3 and 0.4 eV off on average, and up to 0.9 and 1.2; the surface energy is untested."}, "notes": ["The band edges are the crystal's own, and leave out the face's states in the gap.", "The cut breaks 5.4 Bi–Sb (3.23 Å) bonds per nm², besides 5.4 Bi–Se (3.29 Å) contacts, for the two new faces together.", "The slab is bare and stoichiometric. A learned potential (PET-OMat) chose its cut and starting positions, from which r²SCAN+rVV10 relaxed it, with its middle held. A reconstruction may have been missed.", "The remaining notes are on the crystal's structure and ground state.", "Without spin–orbit coupling, the gap in r²SCAN+rVV10 of a compound of Pb, Bi or Po can be far wider than the real one, as it is in PbTe and Bi₂Te₃.", "With spin–orbit coupling a gap in r²SCAN+rVV10 is usually too narrow, so it needn't be nearer the real one than the gap without."], "caution": "Some of these results are doubtful; see the notes after them.", "values": {"surface_energy_J_per_m2": 0.36, "ionisation_energy_eV": 4.88, "electron_affinity_eV": 4.33, "ionisation_energy_hse06_eV": 4.92, "electron_affinity_hse06_eV": 4.23, "gap_at_face_eV": 0.35, "filled_surface_states_above_valence_top_eV": 0.2, "tensile_surface_stress_averaged_over_directions_N_per_m": 0.1, "outer_atoms_move_out_from_slab_middle_A": {"Se": -0.16, "Sb": 0.04}}, "structure": {"cell": {"a": 8.706, "b": 4.248, "c": 12.115, "beta": 91.63}, "sites": [["Bi", "2e", 0.0985, 0.25, 0.1468], ["Bi", "2e", 0.617, 0.25, 0.1476], ["Bi", "2e", 0.641, 0.25, 0.6222], ["Sb", "2e", 0.6247, 0.25, 0.881], ["Se", "2e", 0.1191, 0.25, 0.876], ["Se", "2e", 0.1266, 0.25, 0.3716], ["Se", "2e", 0.6016, 0.25, 0.3794]], "relaxed_in": "r²SCAN+rVV10", "starting_structure": "a calculated one from the Alexandria database", "slab": {"atoms": 28, "thickness_A": 24.2, "surface_cell": {"a": 4.25, "b": 8.71, "gamma": 90.0}}}, "ground_state": {"method": "r²SCAN+rVV10", "program": "dft", "energy_above_hull_meV_per_atom": 80, "magnetic_order": "none"}, "notes_on_the_results": {"notes": ["The surface stress isn't converged with thickness: a thinner slab gives -0.2 N/m.", "The values leave out spin–orbit coupling, which takes the crystal's gap from 0.55 to 0.00 eV, and can move both band edges. If it inverts the bands, the real face may have states that cross the gap.", "Another cut of this face gives 0.24 J/m²."]}, "run_times": {"this_property": ["The learned potential PET-OMat, first guess at the structure, which DFT may not use (14 atoms): 11 s on 4 vCPUs (Intel Xeon).", "The learned potential PET-OMat, screening and relaxations of candidate slabs, 3 runs (at most 128 atoms): from 59 s (1 face) to 5.0 min (14 faces) on 16 vCPUs, summing to 7.0 min.", "r²SCAN+rVV10 relaxation in a fixed cell, 2 runs (cell with vacuum): 22 s (14 atoms, 18 k-points, 7 steps) and 3.2 min (28 atoms, 12 k-points, 8 steps) on 4 vCPUs.", "r²SCAN+rVV10 relaxation in a fixed cell, 5 runs (cell with vacuum): from 28 s (14 atoms, 18 k-points, 13 steps) to 1.9 min (28 atoms, 12 k-points, 12 steps) on 16 vCPUs (Intel Xeon), summing to 6.3 min.", "r²SCAN+rVV10 single point, 6 runs: from 11 s (14 atoms, 8 k-points, cell with vacuum) to 68 s (28 atoms, 14 k-points, cell with vacuum) on 4 vCPUs (Intel Xeon), summing to 3.2 min.", "r²SCAN+rVV10 single point, 7 runs: from 15 s (14 atoms, 28 k-points, cell with vacuum) to 57 s (42 atoms, 14 k-points, cell with vacuum) on 16 vCPUs (Intel Xeon), summing to 3.6 min.", "r²SCAN+rVV10 single point with band energies, 3 runs (cell with vacuum): from 42 s (28 atoms, 28 k-points, bands at 26 k-points) to 81 s (42 atoms, 14 k-points, bands at 21 k-points) on 16 vCPUs (Intel Xeon), summing to 2.9 min.", "r²SCAN+rVV10 single point with band energies, 2 runs (14 atoms, 48 k-points, bands at 1 k-point): 22 to 23 s each on 4 vCPUs (Intel Xeon).", "HSE06 single point with band energies (14 atoms, 48 k-points, bands at 7 k-points): 56 s on 32 vCPUs (Intel Xeon).", "HSE06 single point, 3 runs (8 k-points, cell with vacuum): from 31 s (14 atoms) to 2.7 min (28 atoms) on 16 vCPUs, summing to 4.2 min.", "Together these used 7.4 vCPU-hours.", "These runs were for 4 cuts of its faces together."]}}